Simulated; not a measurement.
{"step": "Al(acac)(CH3)* → Al(CH3)* + acac*", "abbreviations": {"acac": "acetylacetonate, C5H7O2"}, "face": "Cu(111)", "about": "Part of a network of reactions for the thermal atomic layer deposition of Cu on itself. The slab was cut from the crystal at rev-vdW-DF2's lattice (a = 3.608 Å), and is 6.2 Å thick, with its lowest 50% of atoms held. In rev-vdW-DF2's tests of this slab with Cl, CO and an adatom, a finer k-mesh than the energies' moved an energy of adsorption by up to 0.02 eV (1.4%), a wider cell (where the site was the same) by 0.03 eV (2.2%), and more held layers by 0.04 eV (3.0%), where the percentages are of those energies' mean size.", "method": "Plane-wave PAW DFT in our DFT code. rev-vdW-DF2 made the structures and vibrations, from starts that learned potentials proposed, and r²SCAN+rVV10, optB88-vdW and RPBE are single points on those structures. optB88-vdW is close kin to rev-vdW-DF2, so their agreement shows little, and RPBE has no dispersion, so it binds large fragments too weakly. A star marks what is adsorbed. Each fragment is alone in its cell on a clean face, where a film that grows is crowded and rough. Energies are electronic, with no zero-point energy unless they say so. The slab is Cu64, with its lowest 32 atoms held, in a cell of 0.90 nm² by 25 Å, with a dipole correction. Its k-mesh is 2×2 shifted for structures and 4×4 shifted for energies, which are extrapolated from a Gaussian smearing of 0.2 eV. Each energy had a search for lower electronic states. rev-vdW-DF2's also tested for a magnet, and the other methods have spin only where it found one. Wavenumbers are with the slab held still, so by the reduced mass the stretch of a bond to one of its atoms is too low, by up to about half where that atom is much the lighter. Reactants and products are each at their lowest found, and apart, from runs that aren't among those timed here. Atoms count as bonded within 1.22 times the sum of their covalent radii plus 0.1 Å, and hollows of different stacking aren't told apart.", "search": "The learned potential PET-MAD began 32 scans, and refined the lowest, which it also tried at 24 other places. Another learned potential climbed from 32 copies of the lowest tops. DFT tried 3 of the lowest paths, and a lower one may exist. Moves between sites and conformers are taken to be faster than the step. One calculator jumped between all these structures, which is the likely cause of any warning on its trajectory's energy.", "known_errors": ["Against 15 barriers of small molecules on Ru, Rh, Ir and NiAl, derived from measurements (three are those of functionals that match molecular beams, one of them RPBE), the mean absolute error was 0.41 eV (46% of the mean size) in rev-vdW-DF2, 0.50 (55%) in r²SCAN+rVV10, 0.35 (39%) in optB88-vdW and 0.16 (18%) in RPBE. On average rev-vdW-DF2 put the 7 from the gas 0.56 eV (77%) too low, the 5 splittings on the surface 0.29 eV (31%) too low and the 3 recombinations 0.28 eV (22%) too high. In rev-vdW-DF2, 29 differences between them of over 0.2 eV (0.87 on average) were 58% off, and 86% had the right sign. So rev-vdW-DF2 missed our pass mark (0.2 eV and 25%, with differences under 50% off and 85% right in sign). RPBE met it. Trends between faces are barely tested. No measured case had a halogen, a precursor or a large ligand, or was on Mo or a silicide.", "In all 26 whole reactions that were checked against tabulated enthalpies (of metal halides, carbonyls and RuO₄), all four methods put the way from the gaseous precursor to the film too far uphill, by a mean 1.6 to 1.9 eV a molecule (47% to 57% of the mean size). Their spread doesn't show this error, and how it's shared among the steps is unknown.", "A random 162 steps were searched again on PET-MAD alone, about three times as hard and from another seed. In rev-vdW-DF2 its top was over 0.1 eV lower (about 14% of a typical barrier) in 24, and that much higher in 11. Only 10 of the lower ones were converged saddles that lead to the products, and those were at most 0.5 eV lower.", "As a test of the program alone, VASP made r²SCAN+rVV10 single points on the same structures for 1099 steps of smaller fragments without spin. Its barriers differed from our DFT code's by a mean 0.004 eV (0.6% of their mean size), and by at most 0.03."], "outcome": "The top is a saddle that was converged on DFT's forces, with a negative curvature along its mode. DFT relaxations from its two sides gave the structures before and after it. Those could stop at 0.05 eV/Å, so either may be a shelf and no true minimum.", "top_above_the_reactants_eV": {"rev-vdW-DF2": 1.98, "r²SCAN+rVV10": 1.86, "optB88-vdW": 2.05, "RPBE": 2.13, "range": "0.27 eV, 13% of their mean size (0.19 eV without RPBE)"}, "reaction_energy_eV": {"rev-vdW-DF2": 1.95, "r²SCAN+rVV10": 1.78, "optB88-vdW": 2.04, "RPBE": 2.01, "range": "0.26 eV, 13% of their mean size (0.26 eV without RPBE)", "signs": "agree"}, "rates": {"about": "By transition-state theory, at kT/h over the highest in free energy of the top and the two sides, with no tunnelling, diffusion or count of equivalent paths. Where two fragments meet, a constant is per site, and is to be multiplied by both coverages. The adsorbate's atoms vibrate harmonically on a rigid slab, with imaginary modes and those under 50 cm⁻¹ raised to that, which understates the entropy of what is loosely bound.", "°C": [200, 300, 400], "forward": {"rev-vdW-DF2_zero_point_change_to_the_top_eV": -0.05, "rev-vdW-DF2_prefactor_over_the_top_at_300_°C_per_s": "1.6e+13", "log10_rate_constant_per_s": {"rev-vdW-DF2": [-7.4, -3.7, -1.2], "r²SCAN+rVV10": [-6.1, -2.7, -0.3], "optB88-vdW": [-8.1, -4.3, -1.6], "RPBE": [-9.0, -5.0, -2.3], "range": [2.9, 2.3, 2.0], "range_without_RPBE": [2.0, 1.6, 1.3]}}, "backward": {"rev-vdW-DF2_zero_point_change_to_the_top_eV": -0.02, "rev-vdW-DF2_prefactor_over_the_top_at_300_°C_per_s": "2.0e+12", "log10_rate_constant_per_s": {"rev-vdW-DF2": [12.1, 12.1, 12.2], "r²SCAN+rVV10": [11.6, 11.7, 11.8], "optB88-vdW": [12.4, 12.4, 12.4], "RPBE": [11.2, 11.4, 11.5], "range": [1.2, 1.0, 0.9], "range_without_RPBE": [0.8, 0.7, 0.6]}}}, "in_rev-vdW-DF2": {"apart": {"Al(acac)(CH3)*": "Al to 3 Cu", "Al(CH3)*": "Al to 3 Cu", "acac*": "O to 2 Cu (×2)"}, "along_the_path": {"before": {"eV_against_the_top_on_the_structures_mesh": -1.93, "parting_Al1–O11_Å": 1.84, "bonded": "Al to 3 Cu"}, "top": {"eV_against_the_top_on_the_structures_mesh": 0.0, "parting_Al1–O11_Å": 2.94, "bonded": "Al to 4 Cu; O to 1 Cu; O to 2 Cu"}, "after": {"eV_against_the_top_on_the_structures_mesh": -0.01, "parting_Al1–O11_Å": 3.4, "bonded": "Al to 3 Cu; O to 1 Cu; O to 2 Cu"}}, "at_the_top": {"bonds_to_the_slab_Å": {"Al1–Cu(s)": [2.35, 2.4, 2.64, 2.95], "O11–Cu(s)": [2.06], "O19–Cu(s)": [2.09, 2.2]}, "own_bonds_Å": {"Al1–C2": 1.96, "C6–C10": 1.5, "C10–O11": 1.28, "C10–C12": 1.41, "C12–C14": 1.4, "C14–C15": 1.5, "C14–O19": 1.3}, "bader_charge_e": 0.2, "bader_charges_e": {"Al1": 1.65, "C2": -0.73, "C6": 0.0, "C10": 0.79, "O11": -1.17, "C12": -0.05, "C14": 0.69, "C15": 0.01, "O19": -1.16}, "work_function_eV": {"clean": 5.02, "with_it": 3.82}, "d_band_centre_of_the_bonded_atoms_when_clean_eV": -2.44, "largest_move_of_a_slab_atom_Å": 0.15, "wavenumbers_cm-1": "55i 22 41 54 56 69 89 93 95 119 135 136 146 173 192 229 236 356 408 492 527 612 616 627 632 638 775 915 917 993 997 1000 1009 1156 1166 1238 1320 1335 1340 1390 1392 1406 1410 1418 1420 1477 1517 2904 2917 2930 2972 2990 3008 3015 3041 3041 3099", "structure_Å": "Al1 0.00 0.00 1.88; C2 0.03 0.03 3.84; H3 -0.70 -0.69 4.25; H4 -0.22 1.03 4.21; H5 1.03 -0.24 4.20; C6 3.34 2.74 3.87; H7 4.18 3.09 3.24; H8 3.37 3.29 4.82; H9 3.49 1.67 4.04; C10 2.06 2.96 3.10; O11 1.89 2.24 2.06; C12 1.14 3.94 3.54; H13 1.32 4.40 4.51; C14 0.05 4.42 2.81; C15 -0.87 5.46 3.39; H16 -1.91 5.12 3.28; H17 -0.65 5.68 4.44; H18 -0.78 6.38 2.79; O19 -0.21 4.06 1.59; Cu(s) -0.14 -1.93 0.08; Cu(s) -1.47 0.24 -0.01; Cu(s) -0.16 2.33 0.08; Cu(s) 1.19 0.21 -0.14; Cu(s) 2.45 2.46 0.09; Cu(s) -1.47 4.70 0.05; Cu(s) 1.17 4.70 0.00"}}, "run_times": ["a search for a fragment's poses with the learned potential PET-MAD (83 atoms): 621 s on 16 vCPUs (AMD EPYC).", "a search for a step's saddles with the learned potential PET-MAD (83 atoms): 2,639 s on 16 vCPUs (Intel Xeon).", "rev-vdW-DF2 search for a saddle and its ends in our DFT code, with the learned potential PET-MAD choosing the steps, 2 runs (83 atoms): 281 to 801 s each on 16 vCPUs (AMD EPYC, Intel Xeon).", "rev-vdW-DF2 relaxation of a slab in our DFT code (64 atoms): 33 s on 16 vCPUs (AMD EPYC).", "rev-vdW-DF2 single point on a slab in our DFT code, with a search for lower electronic states, 3 runs (64 to 83 atoms): 22 to 678 s each on 16 vCPUs (AMD EPYC).", "r²SCAN+rVV10 single point on a slab in our DFT code, with a search for lower electronic states, 2 runs (64 to 83 atoms): 210 to 493 s each on 16 vCPUs (AMD EPYC, Intel Xeon).", "optB88-vdW single point on a slab in our DFT code, with a search for lower electronic states, 2 runs (64 to 83 atoms): 63 to 73 s each on 16 vCPUs (AMD EPYC, Intel Xeon).", "RPBE single point on a slab in our DFT code, with a search for lower electronic states, 2 runs (64 to 83 atoms): 50 to 142 s each on 16 vCPUs (AMD EPYC, Intel Xeon).", "searches for saddles and their ends with a learned potential, and not DFT (83 atoms): 28 s on one shared H100.", "rev-vdW-DF2 force constants of an adsorbate by finite differences in our DFT code, 4 runs (83 atoms): 524 to 1,750 s each on 16 vCPUs (AMD EPYC, Intel Xeon)."]}